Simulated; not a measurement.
{"material": "amorphous SiO₂/largely crystalline HfO₂ with an oxide layer of 75% Gd and 25% In", "family": "dipole layers between amorphous silica and largely crystalline hafnia", "design": {"dopant": "Gd", "codopant": "In", "share": 25}, "added_cations_1e14_per_cm2": {"Gd": 5.44, "In": 1.81}, "method": "Learned potentials made this structure. NEP89 quenched the two films, and PET-MAD relaxed them, and then, with every mass set to 25 u, melted the middle of the stack at 5000 K, held it at 3200 K for 4.5 ps, cooled it to 1400 K in 9 ps and then to 100 K, and relaxed it. r²SCAN in VASP at 420 eV (PAW, Γ point, dipole correction) then relaxed it for up to 12 steps, towards 0.12 eV/Å. Atoms tagged 0 stayed where the potentials put them, and those tagged 2 moved as one body. A threshold shift is the vacuum step of a blank, which is the same stack with a layer of HfO₂, less this stack's. The learned potential is poor for open 4f shells, so it melted Y in place of Gd, and only the DFT relaxation tells the two apart. There Gd is trivalent, with its 4f electrons held in the core, so their levels are left out of the gap. Our DFT code has no PAW file of Eu, Gd or Yb with 4f in the core, so VASP calculated these cells. The undoped ones are our DFT code's.", "check_against_measurements": "This method missed its check: for six elements, differences between mean shifts were 0.32 V off, where 0.25 was allowed and predicting no change gives 0.44. That supports a large change's direction, and not its size. The other quantities are unchecked. Measured with Gd alone, in other stacks: about −0.35 V from a cap of unknown dose, though +0.11 V without the gate's silicon overlayer (Caraveo-Frescas et al., Applied Physics Letters, 2012). No measured shift was compared for In.", "limits": "There is no silicon channel, gate metal or fixed charge, and the layer was put at the interface by hand. The potentials have no explicit long-range electrostatics. PET-MAD's energies favour large dipoles more than r²SCAN's do, so it probably exaggerates differences between layers. The slab's free faces can set its gap. The melt's height is fixed by an assumed volume for each oxide, which the added thickness mostly repeats.", "note": "This is one small glass. Its step scatters from glass to glass by 0.6 to 1.2 V, depending on the layer, so only the mean of many is a prediction. A state's shares are of its weight inside VASP's PAW spheres, and another division would give other shares.", "zero_of_the_shifts": "The blank only adds HfO₂ to HfO₂, which should shift nothing, yet its vacuum step lies 0.26 ± 0.05 V from that of the stack with no layer, for an unknown cause. So the zero of these shifts is unsure by about that much, and those from the blank were mostly more negative than the measured ones.", "threshold_shift_of_all_cells_V": {"mean": -0.324, "standard_error": 0.075, "cells": 127, "mean_from_the_stack_with_no_layer": -0.064}, "r2SCAN": {"vacuum_step_hafnia_less_silica_eV": -1.291, "slab_gap_eV": 3.878, "highest_filled_state_shares": {"O": 0.94, "Si": 0.01, "Hf": 0.01, "Gd": 0.03, "In": 0.0}, "lowest_empty_state_shares": {"O": 0.38, "Si": 0.01, "Hf": 0.16, "Gd": 0.13, "In": 0.31}, "threshold_shift_V": -0.386, "largest_force_left_eV_per_angstrom": 0.082, "dopants": {"Gd": {"effective_coordination_number": 5.13, "oxygen_bond_angstrom": 2.282, "share_of_its_oxygens_on_Si": 0.68, "share_of_its_oxygens_on_Hf": 0.5}, "In": {"effective_coordination_number": 4.6, "oxygen_bond_angstrom": 2.112, "share_of_its_oxygens_on_Si": 0.5, "share_of_its_oxygens_on_Hf": 0.5}}, "Si_O_Si_bridges": 39, "oxygens_on_one_Si": 18, "O_O_bonds": 0}, "structure_from_the_learned_potentials": {"cell_angstrom": [10.5, 10.5, 29.0], "elements": "O O O O Si O O Si Si Si O O Si O O O O Si Si O O O O O Si Si O Si O O O O O Si Si Si O Si Si Si Si O O O O O O Si O O O O O O O O O O Si Si Si O O Si O O Si O O O Si O O O Hf O O Hf O O O Hf O O Hf O Hf Hf O O O O Hf Hf Hf O O O Hf Hf O O O O O O O Hf Hf Hf Hf O O Hf Hf O O O O Hf O O Hf Hf O Hf O Hf O O O Hf O O O O O O Hf O O O O O O Gd Gd Gd O O O Gd O Gd O O O Gd O O In O In O", "tags": "01001011111001110110111010011010100000000111001001101010000100000110111021211212122221222112111221122222221111111222111112112112121212122222121111111111111111111111", "positions_angstrom": [[6.782, 2.084, 7.532], [0.742, 8.879, 14.999], [2.41, 1.189, 8.329], [6.141, 0.869, 5.292], [1.586, 8.223, 13.715], [6.708, 7.78, 6.561], [2.971, 9.055, 13.715], [10.242, 1.624, 11.289], [0.322, 6.446, 11.949], [5.967, 8.196, 12.237], [3.834, 4.83, 19.118], [4.824, 8.987, 5.413], [7.979, 6.825, 6.979], [6.509, 4.689, 11.794], [7.949, 5.418, 9.738], [0.685, 8.018, 12.396], [10.348, 5.186, 8.214], [2.323, 0.516, 9.801], [9.306, 6.196, 9.184], [9.706, 1.882, 7.934], [1.21, 1.319, 10.674], [4.808, 7.194, 12.737], [10.08, 6.671, 10.498], [5.014, 4.557, 7.729], [5.191, 0.462, 11.11], [10.426, 5.354, 6.599], [1.465, 5.712, 6.147], [1.796, 9.048, 16.239], [2.061, 9.445, 9.416], [2.702, 5.34, 8.424], [1.662, 5.586, 11.759], [10.083, 3.88, 6.042], [9.451, 3.013, 11.196], [9.359, 0.531, 8.769], [7.016, 2.098, 5.919], [4.957, 0.007, 6.02], [5.346, 5.989, 5.47], [6.513, 0.741, 8.389], [1.21, 9.049, 8.052], [5.143, 7.518, 6.08], [9.977, 2.309, 6.388], [7.019, 7.274, 11.391], [10.123, 1.127, 12.853], [0.922, 9.5, 17.561], [9.336, 6.486, 6.103], [7.905, 10.429, 8.408], [3.662, 0.635, 10.676], [2.366, 6.455, 7.297], [0.948, 1.643, 6.053], [5.487, 9.38, 11.232], [6.148, 1.168, 9.932], [7.331, 5.355, 7.168], [9.274, 1.363, 15.429], [8.602, 1.874, 5.579], [3.902, 3.893, 10.25], [1.222, 7.476, 7.843], [6.362, 3.542, 5.519], [3.753, 7.246, 6.943], [2.174, 0.802, 6.733], [6.828, 8.545, 15.094], [5.979, 4.816, 6.449], [10.334, 9.829, 8.328], [5.356, 10.391, 7.618], [4.13, 4.898, 9.045], [1.809, 9.721, 6.705], [6.958, 6.954, 15.025], [6.668, 5.859, 10.651], [3.577, 0.885, 5.913], [9.26, 0.669, 10.374], [5.188, 6.014, 9.879], [9.755, 2.17, 14.059], [8.545, 7.534, 8.298], [7.654, 5.562, 21.881], [7.685, 6.433, 18.14], [2.402, 6.681, 22.178], [2.366, 7.104, 19.975], [9.059, 3.794, 18.92], [9.404, 1.429, 22.179], [2.028, 6.707, 14.182], [7.652, 8.088, 21.689], [0.992, 4.602, 18.741], [4.152, 4.097, 23.278], [4.144, 2.84, 21.695], [5.902, 8.053, 23.641], [2.402, 1.432, 22.179], [9.295, 9.202, 19.083], [5.904, 6.679, 22.173], [4.151, 9.346, 23.276], [2.405, 5.247, 23.708], [9.868, 5.831, 13.179], [7.745, 9.4, 16.153], [0.649, 8.087, 21.692], [7.774, 7.916, 19.596], [2.442, 0.679, 18.105], [4.287, 2.941, 19.488], [5.905, 5.245, 23.701], [0.65, 2.838, 21.697], [2.245, 9.667, 19.655], [4.125, 3.718, 15.671], [5.903, 1.43, 22.178], [9.403, 2.802, 23.65], [2.4, 8.054, 23.647], [5.902, 10.494, 23.704], [2.403, 10.496, 23.705], [4.152, 0.315, 21.886], [7.652, 2.837, 21.694], [9.535, 5.232, 16.103], [9.652, 5.558, 18.102], [7.602, 2.441, 19.499], [0.447, 2.852, 19.511], [4.041, 8.627, 19.667], [4.266, 10.231, 18.339], [7.523, 1.23, 17.792], [0.652, 9.343, 23.276], [7.653, 9.342, 23.275], [9.403, 10.492, 23.706], [8.252, 2.898, 13.726], [0.631, 6.952, 17.948], [6.386, 9.189, 19.012], [5.978, 10.21, 17.306], [9.541, 6.781, 20.033], [7.653, 0.313, 21.887], [2.566, 5.995, 17.927], [5.696, 5.744, 18.389], [9.402, 8.051, 23.644], [0.654, 8.288, 19.482], [3.721, 2.319, 17.675], [7.654, 4.096, 23.274], [6.202, 3.85, 18.931], [9.402, 5.245, 23.703], [5.819, 1.611, 20.083], [0.653, 4.094, 23.281], [2.406, 1.948, 19.935], [5.901, 2.805, 23.646], [4.277, 7.298, 18.323], [0.653, 0.311, 21.886], [0.655, 5.56, 21.888], [2.401, 2.804, 23.651], [9.404, 6.678, 22.174], [4.144, 8.09, 21.692], [9.372, 1.57, 20.096], [4.152, 5.564, 21.887], [0.592, 1.597, 17.969], [6.66, 9.021, 13.517], [5.986, 6.838, 20.131], [7.352, 2.708, 11.635], [4.153, 6.969, 14.959], [8.014, 5.198, 14.452], [2.644, 7.718, 16.523], [5.61, 1.268, 12.435], [3.431, 2.299, 14.575], [9.485, 0.081, 17.291], [2.694, 10.422, 16.145], [3.743, 5.232, 12.008], [6.37, 3.918, 15.594], [5.674, 1.015, 15.781], [5.343, 8.87, 15.786], [4.133, 0.392, 14.332], [4.152, 4.905, 14.1], [4.65, 5.589, 16.698], [0.813, 5.112, 14.82], [0.405, 3.21, 14.293], [7.345, 2.173, 15.705], [2.314, 4.757, 16.287]]}, "structure_after_r2SCAN": {"cell_angstrom": [10.5, 10.5, 29.0], "elements": "O O O O Si O O Si Si Si O O Si O O O O Si Si O O O O O Si Si O Si O O O O O Si Si Si O Si Si Si Si O O O O O O Si O O O O O O O O O O Si Si Si O O Si O O Si O O O Si O O O Hf O O Hf O O O Hf O O Hf O Hf Hf O O O O Hf Hf Hf O O O Hf Hf O O O O O O O Hf Hf Hf Hf O O Hf Hf O O O O Hf O O Hf Hf O Hf O Hf O O O Hf O O O O O O Hf O O O O O O Gd Gd Gd O O O Gd O Gd O O O Gd O O In O In O", "tags": "01001011111001110110111010011010100000000111001001101010000100000110111021211212122221222112111221122222221111111222111112112112121212122222121111111111111111111111", "positions_angstrom": [[6.782, 2.084, 7.532], [0.731, 9.086, 14.813], [2.41, 1.189, 8.329], [6.141, 0.869, 5.292], [1.588, 8.435, 13.54], [6.708, 7.78, 6.561], [2.959, 9.282, 13.51], [10.254, 1.681, 11.239], [0.312, 6.628, 11.84], [6.092, 8.37, 12.102], [3.872, 5.117, 18.928], [4.824, 8.987, 5.413], [7.979, 6.825, 6.979], [6.558, 4.911, 11.851], [7.957, 5.404, 9.738], [0.672, 8.209, 12.234], [10.348, 5.186, 8.214], [2.332, 0.517, 9.8], [9.305, 6.203, 9.156], [9.706, 1.882, 7.934], [1.217, 1.314, 10.659], [4.906, 7.41, 12.608], [10.061, 6.805, 10.406], [5.014, 4.557, 7.729], [5.216, 0.605, 11.06], [10.426, 5.354, 6.599], [1.465, 5.712, 6.147], [1.764, 9.308, 16.058], [2.081, 9.444, 9.409], [2.702, 5.34, 8.424], [1.629, 5.74, 11.642], [10.083, 3.88, 6.042], [9.517, 3.093, 11.068], [9.359, 0.531, 8.769], [7.016, 2.098, 5.919], [4.957, 0.007, 6.02], [5.346, 5.989, 5.47], [6.513, 0.741, 8.389], [1.21, 9.049, 8.052], [5.143, 7.518, 6.08], [9.977, 2.309, 6.388], [7.092, 7.429, 11.214], [10.123, 1.26, 12.814], [0.917, 9.768, 17.391], [9.336, 6.486, 6.103], [7.905, 10.429, 8.408], [3.666, 0.685, 10.676], [2.366, 6.455, 7.297], [0.948, 1.643, 6.053], [5.603, 9.548, 11.109], [6.136, 1.298, 9.872], [7.331, 5.355, 7.168], [9.257, 1.65, 15.328], [8.602, 1.874, 5.579], [3.953, 3.912, 10.269], [1.222, 7.476, 7.843], [6.362, 3.542, 5.519], [3.753, 7.246, 6.943], [2.174, 0.802, 6.733], [6.863, 8.804, 14.958], [5.979, 4.816, 6.449], [10.334, 9.829, 8.328], [5.356, 10.391, 7.618], [4.13, 4.898, 9.045], [1.809, 9.721, 6.705], [6.867, 7.2, 15.006], [6.683, 5.974, 10.608], [3.577, 0.885, 5.913], [9.256, 0.704, 10.367], [5.201, 6.052, 9.831], [9.752, 2.387, 13.938], [8.545, 7.534, 8.298], [7.688, 5.841, 21.603], [7.704, 6.719, 17.905], [2.436, 6.96, 21.9], [2.392, 7.365, 19.714], [9.097, 4.086, 18.708], [9.438, 1.709, 21.901], [2.046, 6.92, 14.003], [7.686, 8.367, 21.411], [1.012, 4.901, 18.536], [4.186, 4.376, 23.0], [4.178, 3.12, 21.417], [5.937, 8.333, 23.363], [2.436, 1.711, 21.901], [9.32, 9.457, 18.935], [5.938, 6.959, 21.895], [4.186, 9.626, 22.998], [2.439, 5.526, 23.43], [9.842, 6.052, 13.054], [7.757, 9.659, 16.034], [0.684, 8.367, 21.414], [7.791, 8.189, 19.342], [2.471, 0.952, 17.898], [4.323, 3.239, 19.257], [5.94, 5.525, 23.423], [0.685, 3.117, 21.419], [2.298, 9.931, 19.417], [4.097, 3.938, 15.55], [5.938, 1.709, 21.9], [9.438, 3.082, 23.371], [2.434, 8.333, 23.369], [5.937, 10.773, 23.426], [2.438, 10.775, 23.427], [4.186, 0.594, 21.608], [7.686, 3.117, 21.416], [9.502, 5.488, 15.919], [9.664, 5.848, 17.887], [7.623, 2.764, 19.275], [0.479, 3.154, 19.264], [4.127, 8.924, 19.398], [4.288, 10.529, 18.085], [7.485, 1.528, 17.616], [0.687, 9.622, 22.998], [7.688, 9.621, 22.996], [9.438, 10.772, 23.428], [8.25, 3.098, 13.557], [0.638, 7.223, 17.717], [6.359, 9.462, 18.823], [6.007, 10.522, 17.103], [9.544, 7.04, 19.785], [7.688, 0.592, 21.609], [2.592, 6.254, 17.732], [5.727, 6.013, 18.15], [9.436, 8.33, 23.366], [0.701, 8.551, 19.241], [3.732, 2.624, 17.452], [7.689, 4.375, 22.996], [6.225, 4.136, 18.694], [9.436, 5.524, 23.425], [5.85, 1.908, 19.837], [0.688, 4.374, 23.002], [2.444, 2.223, 19.696], [5.936, 3.084, 23.368], [4.342, 7.587, 18.075], [0.688, 0.59, 21.608], [0.689, 5.839, 21.609], [2.436, 3.084, 23.373], [9.439, 6.958, 21.896], [4.178, 8.369, 21.414], [9.402, 1.838, 19.802], [4.186, 5.843, 21.608], [0.667, 1.917, 17.732], [6.864, 9.156, 13.347], [6.024, 7.092, 19.876], [7.384, 2.915, 11.472], [4.194, 7.249, 14.823], [7.919, 5.464, 14.248], [2.642, 7.998, 16.357], [5.632, 1.435, 12.366], [3.372, 2.611, 14.371], [9.502, 0.437, 17.233], [2.639, 10.696, 15.943], [3.722, 5.428, 11.946], [6.352, 4.206, 15.458], [5.612, 1.355, 15.636], [5.359, 9.24, 15.538], [4.069, 0.676, 14.141], [4.186, 5.156, 14.004], [4.585, 5.813, 16.544], [0.796, 5.334, 14.672], [0.404, 3.436, 14.109], [7.32, 2.456, 15.529], [2.299, 4.988, 16.124]]}, "run_times": ["melt and quench of 2 cells with the learned potential PET-MAD, 64 runs (164 atoms): 2,525 to 8,018 s each on 4 vCPUs (AMD EPYC, Intel Xeon).", "r²SCAN relaxation in VASP, 128 runs (164 atoms): 1,011 to 12,956 s each on 16 vCPUs (AMD EPYC, Intel Xeon).", "HSE06 single point in VASP, 4 runs (164 atoms): 1,352 to 2,880 s each on 16 vCPUs (AMD EPYC)."]}